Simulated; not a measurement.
{"formula": "Gd(NO3)(OH)2", "space_group": "P2_1", "property": "relaxed structure and ground state", "method": {"name": "RPBE", "program": "dft", "in_general": "The crystal is relaxed with density functional theory in a plane-wave PAW code, using RPBE, a GGA functional, with spin. DFT starts from a learned potential's guess (PET-MAD or PET-OMat) where that lies near the starting structure, and from the starting structure too where the guess goes far. A few collinear magnetic orders are tried wherever a moment survives, and the relaxation keeps the starting symmetry unless such an order lowers it. All this is at 0 K, for perfectly ordered crystals, without zero-point energy, spin–orbit coupling, a Hubbard U or long-range dispersion forces."}, "values": {"volume_Å3_per_atom": 11.83, "density_g_per_cm3": 3.95, "formation_energy_eV_per_atom": -1.341, "band_gap_eV": 2.95, "least_direct_gap_eV": 2.95, "magnetic_order": "antiferromagnetic", "net_spin_moment_μB_per_formula_unit": 0.0, "largest_atomic_spin_moment_μB": 6.85}, "structure": {"cell": {"a": 6.645, "b": 3.84, "c": 8.372, "beta": 94.79}, "sites": [["Gd", "2a", 0.2399, 0, 0.4206], ["N", "2a", 0.2742, 0.2942, 0.0968], ["H", "2a", 0.0671, 1.0139, 0.7365], ["H", "2a", 0.3429, 0.4911, 0.6807], ["O", "2a", 0.008, 0.014, 0.6262], ["O", "2a", 0.1474, 0.0559, 0.1281], ["O", "2a", 0.299, 0.3857, 0.96], ["O", "2a", 0.3762, 0.4292, 0.2213], ["O", "2a", 0.378, 0.4874, 0.5704]], "relaxed_in": "RPBE", "starting_structure": "a measured one from the Crystallography Open Database", "before_relaxation": {"space_group": "P2_1", "cell": {"a": 6.355, "b": 3.723, "c": 7.749, "beta": 96.92}, "sites": [["Gd", "2a", 0.2369, 0, 0.4086], ["N", "2a", 0.2769, 0.3697, 0.0728], ["H", "2a", 0.0838, 0.9987, 0.7533], ["H", "2a", 0.3261, 0.4976, 0.6797], ["O", "2a", 0.02, 0.0097, 0.6403], ["O", "2a", 0.1529, 0.1111, 0.0842], ["O", "2a", 0.3104, 0.5017, 0.9319], ["O", "2a", 0.371, 0.4787, 0.2138], ["O", "2a", 0.3785, 0.5037, 0.5749]]}}, "measured": ["Measured at an unlisted temperature: a = 6.355 Å, b = 3.723 Å, c = 7.749 Å and β = 96.92° (Song et al., Chemistry of Materials, 2017; COD 4002700). The relaxed volume is 17.0% larger. In the measured cell, the relaxed fractional coordinates put the farthest atom 0.39 Å from its measured place."], "notes_on_the_results": {"notes": ["Relaxed Gd(NO₃)(OH)₂: space group P2_1, 18 atoms in the primitive cell, 11.83 Å³ per atom, 3.95 g/cm³", "Neighbours: Gd has 9 O (8 at 2.39 to 2.58 and 1 at 2.94 Å). N has 3 O (1 at 1.22, 1 at 1.29 and 1 at 1.30 Å). H1 has 1 O at 0.97 Å, and faces 1 O at 2.73 Å (O–H···O 144°, beyond van der Waals contact). H2 has 1 O at 0.97 Å, and faces 1 O at 2.41 Å (O–H···O 167°). O1 and O5 have 1 H at 0.97 Å and 3 Gd at 2.39 to 2.58 Å. O2 has 1 N at 1.29 Å and 1 Gd at 2.48 Å. O3 has 1 N at 1.22 Å. O4 has 1 N at 1.30 Å and 2 Gd at 2.56 and 2.94 Å. The shortest Gd–N distance is 2.96 Å and Gd–Gd 3.84 Å.", "The strongest bonds, judged by their lengths, form layers, and the shortest contact between those is H–O at 2.41 Å. Between atoms other than H it is O–O at 3.07 Å.", "DFT ends in this structure both from the starting structure and from a learned potential's guess.", "Formation energy: −1.341 eV per atom, from ferromagnetic hcp Gd (space group P6_3/mmc), N₂ molecules, H₂ molecules and O₂ molecules.", "Magnetism: antiferromagnetic, with no net moment. Spins are opposed in all of the Gd–Gd pairs at 3.84 Å and in half at 4.04 Å. The spins form alternating (012) layers, 2.8 Å apart. The moments within atomic spheres, whose radii are about 0.4 of each atom's shortest bond and so grow with it, are Gd ±6.85 μB.", "This is the lowest state found from 15 collinear starts. On the structure relaxed from parallel spins, rougher runs with fewer k-points give the states these energies in meV per Gd, by the share of Gd–Gd pairs that are opposed: this order (all at 3.84 Å, half at 4.04 Å, none at 6.64 Å and half at 7.73 Å), −1.0; all at 3.84 Å, half at 4.04 Å, all at 6.64 Å and half at 7.73 Å, −0.9; none at 3.84 Å, all at 4.04 Å, none at 6.64 Å and all at 7.73 Å, −0.5; none at 3.84 Å, all at 4.04 Å, none at 6.64 Å and none at 7.73 Å, −0.5; parallel, 0. With the full k-points, and relaxed only where that promised a gain, this state lies 1.0 meV per Gd below parallel spins. Relaxing this order promised next to no gain, so its structure is the one to which the parallel start relaxed. The list leaves out further states, from −0.4 up.", "Band gap (RPBE): 2.95 eV, direct. That is in the zone of the magnetic cell, which is twice as large as the crystal's primitive cell and folds its bands."]}, "run_times": {"this_calculation": ["RPBE single point, 17 runs (spin-polarised): from 9 s (18 atoms, 36 k-points, light settings) to 19 s (18 atoms, 120 k-points, light settings) on 4 vCPUs (AMD EPYC), summing to 3.8 min.", "RPBE single point, 6 runs (spin-polarised, light settings): from 7 s (36 atoms, 18 k-points) to 29 s (36 atoms, 50 k-points) on 16 vCPUs, summing to 77 s.", "RPBE relaxation, 8 runs (spin-polarised): from 8 s (18 atoms, 48 k-points, 2 steps) to 46 s (36 atoms, 3×3×3 k-mesh, 13 steps) on 16 vCPUs, summing to 3.1 min.", "RPBE single point with band energies, 2 runs (36 atoms, 96 k-points, spin-polarised): 47 s (bands at 38 k-points) and 82 s (bands at 107 k-points) on 16 vCPUs.", "Together these used 2.0 vCPU-hours."]}}